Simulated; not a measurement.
{"formula": "TlErIn2Br6", "space_group": "R3", "property": "relaxed structure and formation energy", "method": {"name": "r²SCAN+rVV10", "program": "Our DFT code, and our DFT code for spin–orbit coupling"}, "notes": ["A learned potential took the relaxation's first steps, and DFT finished it. No distortion of lower symmetry was looked for, except any that an order of spins or orbitals brings, so the crystal may be unstable against one.", "The values with spin–orbit coupling rest on a further run, with no atom moved. All the others leave it out. In our tests on six compounds, our DFT code and VASP differed by 0.01 eV per atom on average in the coupling's effect on the formation energy.", "The hull is built from a list of measured and predicted phases of these elements, in the same method. Most of those were relaxed by a learned potential and then loosely by DFT, which in a few left the potential's cell as it was.", "A label such as In1 counts that element's sites, in the structure's order.", "Our list of phases has no other structure of this formula, so none was compared.", "Er is calculated as trivalent, with its 4f electrons held in the core, so their moment and levels are left out. Its PAW file is pslibrary's, regenerated with an added f projector that was set by agreement with VASP.", "The gap in r²SCAN+rVV10 is usually too narrow, but the 4f levels that are left out, above all Pr's and Tb's, can really lie inside a wide gap, and make the real one narrower still.", "With spin–orbit coupling a gap in r²SCAN+rVV10 is usually too narrow, so it needn't be nearer the real one than the gap without."], "caution": "Some of these results are doubtful; see the notes after them.", "structure": {"cell": {"a": 8.27, "c": 17.556}, "sites": [["Tl", "3a", 0, 0, 0], ["Er", "3a", 0, 0, 0.473], ["In", "3a", 0, 0, 0.2372], ["In", "3a", 0, 0, 0.7618], ["Br", "9b", 0.0222, 0.4136, 0.2186], ["Br", "9b", 0.0753, 0.6686, 0.0386]], "relaxed_in": "r²SCAN+rVV10", "before_relaxation": {"source": "a calculated one from the Alexandria database", "space_group": "R3", "cell": {"a": 8.114, "c": 20.904}, "sites": [["Tl", "3a", 0, 0, 0], ["Er", "3a", 0, 0, 0.4908], ["In", "3a", 0, 0, 0.2893], ["In", "3a", 0, 0, 0.7982], ["Br", "9b", 0.0254, 0.4022, 0.2286], ["Br", "9b", 0.07, 0.6832, 0.0732]]}}, "values": {"formation_energy_eV_per_atom": -1.299, "energy_above_hull_meV_per_atom": 39, "band_gap_eV": 3.1, "gap_is_direct": false, "least_direct_gap_eV": 3.18, "density_g_per_cm3": 5.18, "volume_Å3_per_atom": 34.66, "magnetic_order_without_4f_moments": "none", "formation_energy_with_spin_orbit_eV_per_atom": -1.277, "band_gap_with_spin_orbit_eV": 2.92, "least_direct_gap_with_spin_orbit_eV": 2.98, "dimensions_of_bonding": 3, "is_polar": true, "nearest_neighbours_Å": {"Er–Br": 2.75, "Tl–Br": 3.17, "In–Br": 3.19}, "neighbours": {"Tl": "6 Br (3 at 3.17 and 3 at 3.34 Å)", "Er": "6 Br (3 at 2.75 and 3 at 2.78 Å) [ErBr₆ octahedron, angles 84 to 97°]", "In1": "6 Br (3 at 3.19 and 3 at 3.35 Å)", "In2": "6 Br (3 at 3.27 and 3 at 3.44 Å)", "Br1": "1 Er at 2.75 Å, 1 Tl at 3.34 Å and 2 In at 3.35 and 3.44 Å", "Br2": "1 Er at 2.78 Å, 1 Tl at 3.17 Å and 2 In at 3.19 and 3.27 Å"}, "lowest_mixture_of_other_formulas": [{"formula": "InBr", "space_group": "Cmcm", "share_of_atoms": 0.4, "formation_energy_eV_per_atom": -0.741, "structure_is_from": "the Materials Project"}, {"formula": "Tl3ErBr6", "space_group": "P2_1/c", "share_of_atoms": 0.333, "formation_energy_eV_per_atom": -1.428, "structure_is_from": "OQMD"}, {"formula": "ErBr3", "space_group": "C2/m", "share_of_atoms": 0.267, "formation_energy_eV_per_atom": -2.121, "structure_is_by_analogy": true}], "energy_above_that_mixture_meV_per_atom": 39}, "notes_on_the_results": {"notes": ["The crystal's relaxation moved far from the starting structure.", "Through its 6 Br, Tl shares a face with 1 In, edges with 3 In, and corners with 6 Er and 3 In. Through its 6 Br, Er shares a face with 1 In, edges with 3 In, and corners with 6 Tl and 3 In. Through its 6 Br, In1 shares a face with 1 Er, edges with 3 Tl, and corners with 3 Er and 6 In (In–Br–In 105 to 129°). Through its 6 Br, In2 shares a face with 1 Tl, edges with 3 Er, and corners with 3 Tl and 6 In (In–Br–In 105 to 129°).", "The formation energy is relative to hcp Tl, hcp Er (with weak ferromagnetic 5d moments in r²SCAN+rVV10; another order or stacking of that metal may lie slightly lower), fcc In and solid Br₂.", "Formation energies here have false steps from one lanthanide to the next. The energy above the hull mostly cancels these steps. These calculations overstate the lanthanides' contraction. In our r²SCAN tests against measured cells, insulators' volumes were typically 2% too large with Pr or Nd and 1 to 2% too small with Dy to Tm, against 0.5% too large with Y, La or Lu.", "No moments survive from a start with parallel spins.", "The band gap is indirect, from the zone-boundary point k = (0, 0, 1.5) to a point near k = (0.44, −0.22, 1.33). The least direct gap lies at a point near k = (0.31, −0.06, 1.44). Here k is in the reciprocal axes of the conventional cell.", "The earlier builds can't add it with PAW files that hold 4f electrons in the core. The two runs' gaps are 2.92 eV with the coupling and 3.10 eV without it, and the gap that is given adds that change to the ground state's own."], "on_the_method": {"known_error": "On compounds with a large volume per atom in our tests, it missed measured formation enthalpies by 0.06 eV per atom and volumes by 1.7% on average. Its competing phases and elements may have used any of our builds. Put on one zero, their energies agreed within 0.13 meV per atom in nine of ten, but about one magnetic run in fifty ended in another state."}}, "run_times": {"relaxation_and_ground_state": ["The learned potential PET-OMat, first guess at the structure, which DFT may not use (10 atoms): 6 s on 4 vCPUs (AMD EPYC).", "Our DFT code, r²SCAN+rVV10 single point (10 atoms, 3×3×3 k-mesh, spin-polarised): 7 s on 4 vCPUs (AMD EPYC).", "Our DFT code, r²SCAN+rVV10 relaxation, 2 runs (10 atoms, 3×3×3 k-mesh): 18 s (2 steps) and 21 s (9 steps) on 4 vCPUs.", "Our DFT code, r²SCAN+rVV10 relaxation (10 atoms, 5×5×5 k-mesh, 2 steps): 9 s on 16 vCPUs (Intel Xeon).", "Our DFT code, r²SCAN+rVV10 single point with band energies (10 atoms, 3×3×3 k-mesh, bands at 48 k-points): 8 s on 16 vCPUs (Intel Xeon).", "Our DFT code, r²SCAN+rVV10 single point with band energies, 2 runs (10 atoms, 3×3×3 k-mesh): 13 s (bands at 33 k-points) and 19 s (bands at 15 k-points) on 4 vCPUs.", "Our DFT code, r²SCAN+rVV10 single point with band energies (10 atoms, 3×3×3 k-mesh, bands at 12 k-points): 39 s on 4 vCPUs (Intel Xeon).", "Our DFT code, r²SCAN+rVV10+SOC single point with band energies (10 atoms, 3×3×3 k-mesh, bands at 12 k-points, with a search for the band edges over many further k-points): 1.7 min on 4 vCPUs (Intel Xeon).", "Together these used 20 vCPU-minutes."]}}